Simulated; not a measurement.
{"formula": "CaAu2Ga5", "space_group": "Immm", "property": "plasma frequency and Fermi velocity", "method": {"name": "r²SCAN", "program": "The DFT code and BoltzTraP2 26.3.1", "known_error": "In our tests on 28 metals, its plasma frequencies missed the measured ones by 13% in the median and were mostly too high, most of all in the magnets Fe and FeSn, at 1.7 and 2.6 times the measured."}, "notes": ["BoltzTraP2 interpolated the bands from 560 irreducible k-points. The sums over the Fermi surface are at 300 K, without spin–orbit coupling. The plasma frequency is Drude's, unscreened. All electrons are taken to have one mean free path λ, which isn't calculated. Correlations that make electrons heavier are left out."], "values": {"plasma_frequency_eV": 5.33, "rms_fermi_velocity_1e5_m_per_s": 7.85, "resistivity_times_mean_free_path_1e-16_ohm_m2": 14.6, "lowest_plasma_frequency_eV": 4.76, "highest_plasma_frequency_eV": 6.01, "resistivity_times_mean_free_path_along_best_axis_1e-16_ohm_m2": 11.8, "resistivity_times_mean_free_path_along_worst_axis_1e-16_ohm_m2": 17.5}, "structure": {"cell": {"a": 4.065, "b": 7.483, "c": 10.048}, "sites": [["Ca", "2a", 0, 0, 0], ["Au", "4j", 0.5, 0, 0.2404], ["Ga", "2d", 0.5, 0, 0.5], ["Ga", "8l", 0, 0.1891, 0.364]], "relaxed_in": "r²SCAN", "starting_structure": "a calculated one from the Alexandria database"}, "ground_state": {"method": "r²SCAN", "program": "dft", "energy_above_hull_meV_per_atom": 80, "magnetic_order": "none"}, "notes_on_the_results": {"notes": ["The plasma frequency is 6.01 eV along a, 5.13 along c and 4.76 along b, with a root mean square of 5.33. On their own k-mesh, these sums have 0.34 states per eV and atom at the Fermi level.", "The resistivity times λ is 11.8 × 10⁻¹⁶ Ω m² along a, 15.7 along c and 17.5 along b, with a harmonic mean of 14.6."]}, "run_times": {"this_property": ["r²SCAN single point with band energies (8 atoms, 288 k-points, bands at 98 k-points): 20 s on 4 vCPUs (AMD EPYC).", "r²SCAN single point with band energies, 4 runs (8 atoms, 288 k-points): from 10 s (bands at 244 k-points) to 14 s (bands at 560 k-points) on 16 vCPUs (AMD EPYC), summing to 49 s.", "BoltzTraP2, band interpolation and Boltzmann transport, 3 runs (8 atoms, 4 bands): from 7 s (98 irreducible k-points) to 9 s (560 irreducible k-points) on 4 vCPUs (AMD EPYC), summing to 24 s.", "Together these used 16 vCPU-minutes."]}}